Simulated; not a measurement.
{"formula": "CaAg2Te2", "space_group": "P-3m1", "property": "lattice thermal conductivity", "of": {"temperature_K": 300}, "method": {"name": "the phonons' Boltzmann equation with three-phonon, four-phonon and isotope scattering, and wave-like tunnelling between branches, on forces from r²SCAN+rVV10", "program": "The DFT code, phono3py 4.13 and FourPhonon 1.3, with our own scripts for the force constants", "known_error": "In our tests near 300 K, some in PBEsol, crystals that were too anharmonic for this method or had imaginary modes came out at 0.3 to 4 times the measured value."}, "notes": ["The crystal is taken as perfectly ordered, and any mixing of its elements on one kind of site, as in a solid solution, would usually lower the conductivity, and greatly if their masses differ widely.", "Wavevectors q are in the reciprocal axes of the conventional cell.", "The values leave out spin–orbit coupling.", "The remaining notes are on the crystal's structure and ground state.", "r²SCAN+rVV10 puts Cu's and Ag's filled d levels too high, so such a compound's gap is typically 0.6 to 1.1 eV too narrow, and can close.", "With spin–orbit coupling a gap in r²SCAN+rVV10 is usually too narrow, so it needn't be nearer the real one than the gap without."], "caution": "Some of these results are doubtful; see the notes after them.", "structure": {"cell": {"a": 4.551, "c": 7.538}, "sites": [["Ag", "2d", "1/3", "2/3", 0.392], ["Ca", "1a", 0, 0, 0], ["Te", "2d", "1/3", "2/3", 0.7676]], "relaxed_in": "r²SCAN+rVV10", "starting_structure": "a calculated one from the Alexandria database"}, "values": {"conductivity_W_per_m_K": null}, "ground_state": {"method": "r²SCAN+rVV10", "program": "dft", "energy_above_hull_meV_per_atom": 23, "magnetic_order": "none"}, "notes_on_the_results": {"notes": ["The conductivity isn't settled, since at 300 K the calculated widths of its phonons are on average 16.8% of their frequencies, counting none as over 100%, and we trust this perturbation theory only up to 8%. Without four-phonon scattering, whose calculated rates are unsure once they are so high, the mean width would be 10.4%. The fitted force constants give no imaginary phonon.", "The solution itself came to 0.40 W/(m K), as a mean over directions. That and the figures below may be far off, and count as no values. In our tests, crystals that were too anharmonic mostly came out at 0.4 to 0.9 times their measured conductivities, but CuI at 4 times. The force constants were fitted to the forces in 114 randomly displaced supercells, with Born charges found by perturbation theory with r²SCAN.", "By direction, the solution came to 0.41 W/(m K) in the plane of a and b, and 0.37 along c.", "The heat capacity is 1.50 MJ/(m³ K). In displacements as large as classical thermal motion's, the cubic forces are 29% of the harmonic ones. The strongest bonds set that figure, which says little of a loosely held atom. Over all the modes, most of which carry little heat, the phonons' widths are on average 16.8% of their frequencies, and would be 10.4% without four-phonon scattering. Four-phonon collisions make 39% of the scattering of those that carry the heat.", "Half of the heat is carried by phonons below 46 cm⁻¹, and nine tenths below 179, in a spectrum that reaches 211 and whose widest gap runs from 139 to 152. Half is carried by free paths of over 1.1 nm, in modes that hold 5.1% of the heat capacity. Half is carried by phonons that are faster than 1.3 km/s, and half by those that live longer than 0.96 ps. These medians follow whichever modes still carry the heat, so more scattering can raise them.", "By frequency, in steps of 20 cm⁻¹ from zero, the shares of the heat are 20, 25, 10, 1, 8, 12, 3, 1, 11 and 9%. By branch, counted from the lowest at each wavevector, the first 6 carry 13, 19, 19, 3, 3 and 0%, and the other 9 together 44%.", "These are the 8 modes with the largest shares of the heat on this mesh of 2,601 wavevectors, each with its number of equivalent wavevectors, its frequency, speed and lifetime, and their joint share: branch 3 at q = (1/17, 0, 0), ×6, 17 cm⁻¹, 3.3 km/s, 9.0 ps, 5.4%; branch 2 at q = (1/17, 0, 0), ×6, 8 cm⁻¹, 1.6 km/s, 16 ps, 2.3%; branch 3 at q = (0, 0, 1/9), ×2, 17 cm⁻¹, 3.4 km/s, 9.7 ps, 2.2%; branch 2 at q = (1/17, 0, 1/9), ×6, 12 cm⁻¹, 1.7 km/s, 12 ps, 1.8%; branch 2 at q = (0, 1/17, 1/9), ×6, 12 cm⁻¹, 1.7 km/s, 11 ps, 1.4%; branch 3 at q = (0, 1/17, 1/9), ×6, 22 cm⁻¹, 3.0 km/s, 3.0 ps, 1.3%; branch 3 at q = (1/17, 1/17, 0), ×6, 28 cm⁻¹, 2.8 km/s, 3.2 ps, 1.1%; branch 3 at q = (2/17, 0, 0), ×6, 32 cm⁻¹, 2.8 km/s, 2.6 ps, 0.8%. The modes nearest Γ also stand for the longer waves that the mesh misses, so their shares, and those of the lowest frequencies, depend on the mesh. The four-phonon rates are sampled at random, so the lifetime and share of a mode that is scattered mostly that way can be far off.", "It would be 58% higher without four-phonon scattering, 1% higher with one isotope of each element, and the same by relaxation times, which treat every collision as resisting the flow. Tunnelling between modes gives 42% of it, or 0.17 W/(m K), which is left out of the shares of the heat above. Our own correction for the longest sound waves, which phono3py's mesh samples poorly, gives 4% of the conductivity. In grains of 100 nm, whose walls scatter every phonon, it is 0.38 W/(m K), or 95% as much. That includes 0.17 W/(m K) of tunnelling, which was calculated again with the walls' scattering added to the modes' widths. Of the heat in those grains, tunnelling aside, half is carried below 48 cm⁻¹ and nine tenths below 179, and the lowest three branches carry 48%. With tunnelling, the conductivity within such a grain is 0.40 W/(m K) along a, 0.40 along b and 0.36 along c. Tunnelling isn't calculated again for the mean values without four-phonon scattering and with one isotope of each element, but is held at 0.17 W/(m K).", "By the fitted force constants, the lowest optical mode at Γ is 47 cm⁻¹, moving the atoms mostly perpendicular to c, with 68% of its kinetic energy on Ag and 32% on Te; and the lowest mode of the waves that double the cell, at A, is 23 cm⁻¹, moving the atoms mostly perpendicular to c, with 51% of its kinetic energy on Te and 41% on Ag. Under 40 cm⁻¹ the fit can be off by tens of cm⁻¹, and can hide a weak instability. A mode can be low because its atoms are heavy, so these shares needn't show which atom is held most loosely.", "At 300 K its phonons are strongly damped. Heat then also shifts their frequencies, which is left out, and can change the value by a third or more.", "A separate calculation of its harmonic spectrum, by frozen waves, found no imaginary mode at its own wavevectors."]}, "run_times": {"this_property": ["Drawing of randomly displaced supercells: 1 s on 4 vCPUs (AMD EPYC).", "r²SCAN+rVV10 single point, 58 runs: from 4 s (30 atoms, 2×2×2 k-mesh) to 22 s (30 atoms, 3×3×3 k-mesh) on 16 vCPUs (AMD EPYC), summing to 9.7 min.", "r²SCAN+rVV10 single point, 60 runs: from 11 s (20 atoms, 2×2×2 k-mesh) to 25 s (25 atoms, 2×2×2 k-mesh) on 4 vCPUs (AMD EPYC), summing to 17 min.", "r²SCAN DFPT permittivity and Born charges with their ground state (5 atoms, 196 k-points, further k-points of its own for the field's response): 18 s on 16 vCPUs (AMD EPYC).", "phono3py and FourPhonon, phonon Boltzmann transport with three-phonon scattering and randomly sampled four-phonon processes, after a fit of force constants to given forces (5 atoms, 2,601 three-phonon q-points): 2.9 min on 16 vCPUs (AMD EPYC).", "Together these used 4.6 vCPU-hours."]}}